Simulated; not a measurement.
{"material": "P-3m1 Co₂AlSi₂(01-11) on P-62m TaN(10-11)", "family": "joints between two conductors", "design": {"substrate": "TaN", "film": "Co2AlSi2", "fit": 1}, "method": "One abrupt interface between two stoichiometric slabs in vacuum, at 0 K, with the film strained to the substrate. Indices are on the axes of each space group's standard setting. Each crystal was relaxed beforehand in r²SCAN+rVV10 in VASP. The learned potential PET-MAD ranked its faces and endings, and with D3 chose the arrangement, and but for magnetic metals and some other magnets set the film's thinning and inner displacements and each slab's far face, which DFT holds as they are. r²SCAN+rVV10 in our DFT code (PAW, 480 eV, dipole correction) relaxed up to 6 Å on each side of the interface, and the same atoms of each slab alone, for up to three pairs of endings. The values are those of the pair with the highest work of separation less the cost of its two cuts, which is the potential's less what the bare slabs gain in DFT.", "check_against_measurements": {"summary": "The works were compared with published values for 30 pairs. The 6 pairs of solid elements, whose values rest on estimated surface energies, were 0.27 J/m² off (root mean square), but the 24 of a metal on a carbide, nitride or boride, mostly measured as liquid drops and then raised by 28% (the median by which the solid metals' calculated surface energies exceed their liquids' measured surface tensions), were 1.3 J/m² too high on average, and their differences hardly beat predicting none (1.15 against 1.26 J/m²). The work functions of 41 faces, nearly all of elements, were 0.31 eV off, and 0.11 eV too low on average. Works between other compounds, and the distance, are unchecked. About a fifth of the library was added after this comparison: most of its magnets, ordered alloys and semimetals, every crystal of over 24 atoms, and those with Pr, Nd or a noble gas.", "properties": {"work of separation": {"bar": "missed, with an error in a change of 1.18 J/m², against a bar of 0.45 and 1.44 for predicting no change", "least_change_taken_as_resolved": "1.45 J/m²"}, "contact potential": {"bar": "missed, with an error in a change of 0.41 eV, against a bar of 0.30 and 0.82 for predicting no change", "least_change_taken_as_resolved": "0.45 eV"}}}, "warnings": ["Nothing tests how far the two crystals would react in time, or whether this interface could be grown. Other faces, endings or oxygen contents can give very different values."], "substrate": {"formula": "TaN", "space_group": "P-62m", "lattice_lengths_A": [5.193, 5.193, 2.905], "face": "(10-11)", "cells_in_the_ending": 1, "outer_planes_before_relaxing": "N, Ta at 0.6 Å, TaN at 1.0 Å, Ta at 1.4 Å", "on_the_relaxed_bare_face": "each element's outermost atom lies at a depth of 0.0 Å for N and 0.6 Å for Ta", "bare_work_function_eV": 4.1}, "film": {"formula": "Co2AlSi2", "space_group": "P-3m1", "lattice_lengths_A": [3.884, 3.884, 4.58], "face": "(01-11)", "cells_in_the_ending": 1, "outer_planes_before_relaxing": "Si, Co at 0.4 Å, Al at 0.9 Å, Co at 1.3 Å", "on_the_relaxed_bare_face": "each element's outermost atom lies at a depth of 0.0 Å for Si, 0.2 Å for Al and 0.3 Å for Co", "note": "The lattice lengths are the unstrained crystal's, and the bare levels the strained film's.", "bare_work_function_eV": 4.55}, "fit": "4 cells of Co₂AlSi₂(01-11) on 3 of TaN(10-11), with [1-213] along [11-2-3], in 83.4 Å² and 190 atoms; the film is strained by −0.9% and −4.7% in the plane and +2.2% along its normal", "values": {"work_of_separation_J_per_m2": 2.81, "shortest_distance_across_A": 1.77, "contact_potential_eV": 0.44}, "standard_errors": {}, "definitions": {"work_of_separation_J_per_m2": "The energy to part the interface into two relaxed slabs, with the film still strained.", "shortest_distance_across_A": "The shortest distance between an atom of the substrate and one of the film.", "contact_potential_eV": "The film's work function less the substrate's, on the bare faces that join."}, "search": ["the learned potential PET-MAD, with D3's dispersion, relaxed 32 placings, and has a work of separation of 3.08 J/m² for this one", "TaN ends, before relaxing and in one cell of its face, in N, Ta at 0.6 Å, TaN at 1.0 Å, Ta at 1.4 Å", "Co₂AlSi₂ ends, before relaxing and in one cell of its face, in Si, Co at 0.4 Å, Al at 0.9 Å, Co at 1.3 Å"], "other_endings": [], "bonding": "shortest distance across 1.77 Å (Si–N, the film's atom first); contacts within 1.17 times their covalent radii and 0.7 Å of both atoms' shortest: Si–N 1.2 per nm² at 1.77 Å, Al–N 1.2 per nm² at 1.87 Å, Co–N 1.2 per nm² at 1.88 Å, Co–Ta 9.6 per nm² at 2.57–3.32 Å, Si–Ta 8.4 per nm² at 2.64–3.28 Å, Al–Ta 7.2 per nm² at 2.75–3.16 Å", "structure": {"cell_A": [[-2.596, 5.354, 0.0], [-12.982, -5.354, 0.0], [0.0, 0.0, 38.4]], "symbols": "N Ta Ta N Ta N N Ta Ta N Ta N N Ta Ta N Ta N N Ta Ta N Ta N N Ta Ta N Ta N N Ta Ta N Ta N N Ta Ta N Ta N N Ta Ta N Ta N N Ta Ta N Ta N N Ta Ta N Ta N N Ta Ta N Ta N N Ta Ta N Ta N N Ta Ta N Ta N N Ta Ta N Ta N N Ta Ta N Ta N Si Co Al Co Si Si Co Al Co Si Si Co Al Co Si Si Co Al Co Si Si Co Al Co Si Si Co Al Co Si Si Co Al Co Si Si Co Al Co Si Si Co Al Co Si Si Co Al Co Si Si Co Al Co Si Si Co Al Co Si Si Co Al Co Si Si Co Al Co Si Si Co Al Co Si Si Co Al Co Si Si Co Al Co Si Si Co Al Co Si Si Co Al Co Si Si Co Al Co Si", "substrate_atoms": 90, "positions_from_the_learned_potential_A": [[-1.62, -0.64, 6.51], [-5.15, 3.07, 7.1], [-7.79, 0.84, 7.39], [-9.79, 1.02, 7.29], [-5.17, -0.99, 7.76], [-6.8, 2.4, 8.31], [-4.18, 3.25, 8.88], [-5.2, 1.42, 9.41], [-2.61, -0.6, 9.8], [-4.63, -0.63, 9.81], [-7.79, 2.68, 10.21], [-6.77, 0.85, 10.77], [-9.37, 1.68, 11.3], [-5.19, -0.15, 11.85], [-5.19, 3.15, 12.26], [-7.23, 3.15, 12.26], [-7.78, 1.11, 12.68], [-4.19, 4.64, 13.19], [-9.37, 0.11, 13.76], [-5.21, -1.73, 14.34], [-5.2, 1.6, 14.71], [-7.21, 1.58, 14.74], [-2.63, -0.47, 15.07], [-4.19, 3.09, 15.63], [-4.28, -1.41, 16.3], [-7.81, 1.98, 16.82], [-10.47, -0.04, 17.19], [-2.07, 0.04, 16.98], [-5.24, 3.4, 17.54], [-9.48, 1.52, 17.91], [-12.01, -0.64, 6.51], [-12.94, -2.28, 7.1], [-2.6, 0.84, 7.39], [-4.59, 1.02, 7.29], [-2.57, 4.36, 7.76], [-1.61, 2.4, 8.31], [-11.97, -2.11, 8.88], [-12.98, -3.94, 9.41], [-12.99, -0.6, 9.8], [-15.02, -0.63, 9.81], [-2.59, 2.68, 10.21], [-1.58, 0.85, 10.77], [-4.18, 1.68, 11.3], [-2.6, 5.2, 11.85], [-12.98, -2.2, 12.26], [-2.04, 3.15, 12.26], [-2.61, 1.11, 12.66], [-11.97, -0.73, 13.18], [-4.21, 0.12, 13.75], [-2.61, 3.64, 14.3], [-13.0, -3.76, 14.68], [-2.04, 1.6, 14.68], [-13.0, -0.49, 15.06], [-11.96, -2.3, 15.61], [-14.62, -1.41, 16.23], [-2.58, 2.03, 16.73], [-5.22, 0.1, 17.4], [-12.44, -0.02, 17.0], [-12.98, -2.01, 17.47], [-4.14, 1.73, 17.98], [-6.82, -0.64, 6.51], [-7.75, -2.28, 7.1], [-12.99, 0.84, 7.39], [-12.38, -4.34, 7.29], [-10.36, -0.99, 7.76], [-9.4, -2.96, 8.31], [-6.78, -2.11, 8.88], [-10.39, 1.42, 9.41], [-7.8, -0.6, 9.8], [-9.83, -0.63, 9.81], [-10.38, -2.67, 10.21], [-11.97, 0.85, 10.77], [-11.97, -3.67, 11.3], [-10.39, -0.15, 11.85], [-7.79, -2.2, 12.26], [-9.83, -2.2, 12.26], [-10.39, -4.24, 12.65], [-6.78, -0.73, 13.21], [-14.58, 0.12, 13.74], [-10.38, -1.73, 14.29], [-10.38, 1.59, 14.68], [-9.8, -3.78, 14.66], [-7.78, -0.48, 15.13], [-6.79, -2.32, 15.68], [-9.39, -1.47, 16.19], [-10.34, -3.38, 16.68], [-0.08, 0.09, 17.24], [-7.19, -0.03, 17.11], [-7.86, -2.05, 17.6], [-11.9, -3.76, 17.93], [-2.72, 0.51, 31.89], [-5.76, 3.66, 31.6], [-3.46, 3.99, 31.54], [-4.0, 1.88, 30.71], [-4.37, -0.41, 30.28], [-5.35, 3.21, 29.38], [-3.12, 3.61, 28.95], [-3.54, 1.39, 28.45], [-3.93, -0.86, 27.96], [-1.69, -0.46, 27.57], [-2.67, 3.16, 26.61], [-3.04, 0.87, 26.2], [-3.45, -1.36, 25.71], [-3.86, 4.43, 25.21], [-4.22, 2.14, 24.8], [-2.61, 0.4, 23.84], [-5.57, 3.47, 23.44], [-3.37, 3.92, 22.98], [-3.78, 1.68, 22.45], [-4.14, -0.59, 22.01], [-5.13, 3.02, 21.12], [-2.91, 3.45, 20.79], [-13.89, -1.23, 19.9], [-3.7, -1.04, 19.74], [-1.53, -0.47, 19.55], [-5.32, -2.17, 31.89], [-8.35, 0.99, 31.6], [-6.06, 1.31, 31.54], [-6.6, -0.8, 30.71], [-9.57, 2.27, 30.28], [-7.94, 0.53, 29.38], [-5.72, 0.93, 28.95], [-6.13, -1.29, 28.45], [-9.12, 1.82, 27.96], [-6.89, 2.21, 27.57], [-5.27, 0.48, 26.61], [-5.63, -1.81, 26.2], [-8.64, 1.31, 25.71], [-6.45, 1.76, 25.21], [-6.82, -0.54, 24.8], [-7.8, 3.08, 23.83], [-8.15, 0.79, 23.44], [-5.96, 1.23, 22.95], [-6.37, -1.0, 22.43], [-9.33, 2.07, 22.01], [-7.72, 0.35, 21.09], [-5.5, 0.71, 20.69], [-3.47, 1.37, 19.69], [-8.97, 1.63, 19.7], [-6.76, 2.08, 19.41], [-10.51, 0.51, 31.89], [-10.95, -1.69, 31.6], [-8.65, -1.36, 31.54], [-9.2, -3.48, 30.71], [-12.16, -0.41, 30.28], [-10.54, -2.14, 29.38], [-8.31, -1.75, 28.95], [-11.33, 1.39, 28.45], [-11.72, -0.86, 27.96], [-9.48, -0.46, 27.57], [-7.87, -2.2, 26.61], [-10.83, 0.87, 26.2], [-11.24, -1.36, 25.71], [-9.05, -0.92, 25.21], [-9.41, -3.21, 24.8], [-10.38, 0.42, 23.85], [-10.75, -1.86, 23.46], [-8.54, -1.44, 22.96], [-8.95, -3.65, 22.48], [-11.93, -0.57, 22.05], [-10.31, -2.27, 21.18], [-8.05, -1.99, 20.67], [-5.98, -1.39, 19.83], [-11.54, -0.96, 19.79], [-9.36, -0.69, 19.51], [-13.1, -2.17, 31.89], [-0.56, 0.99, 31.6], [-11.25, -4.04, 31.54], [-14.39, -0.8, 30.71], [-1.78, 2.27, 30.28], [-13.13, -4.82, 29.38], [-10.91, -4.42, 28.95], [-13.92, -1.29, 28.45], [-1.33, 1.82, 27.96], [-12.08, -3.14, 27.57], [-13.06, 0.48, 26.61], [-13.42, -1.81, 26.2], [-0.85, 1.31, 25.71], [-11.65, -3.6, 25.21], [-14.61, -0.54, 24.8], [-12.99, -2.26, 23.85], [-13.36, -4.54, 23.45], [-11.14, -4.11, 23.02], [-14.16, -0.98, 22.49], [-1.56, 2.12, 22.04], [-12.93, -4.94, 21.18], [-13.26, 0.8, 20.85], [-11.5, 1.47, 19.53], [-1.17, 1.74, 19.77], [-11.92, -3.25, 19.61]], "relaxed_positions_A": [[-1.62, -0.64, 6.51], [-5.15, 3.07, 7.1], [-7.79, 0.84, 7.39], [-9.79, 1.02, 7.29], [-5.17, -0.99, 7.76], [-6.8, 2.4, 8.31], [-4.18, 3.25, 8.88], [-5.2, 1.42, 9.41], [-2.61, -0.6, 9.8], [-4.63, -0.63, 9.81], [-7.79, 2.68, 10.21], [-6.77, 0.85, 10.77], [-9.37, 1.68, 11.3], [-5.19, -0.15, 11.85], [-5.19, 3.15, 12.26], [-7.23, 3.15, 12.26], [-7.79, 1.11, 12.67], [-4.18, 4.64, 13.2], [-9.36, 0.1, 13.74], [-5.2, -1.72, 14.33], [-5.19, 1.61, 14.7], [-7.22, 1.58, 14.71], [-2.62, -0.46, 15.08], [-4.17, 3.09, 15.64], [-4.25, -1.42, 16.24], [-7.79, 1.98, 16.77], [-10.42, 0.0, 17.2], [-2.09, 0.04, 16.98], [-5.25, 3.4, 17.53], [-9.39, 1.57, 17.89], [-12.01, -0.64, 6.51], [-12.94, -2.28, 7.1], [-2.6, 0.84, 7.39], [-4.59, 1.02, 7.29], [-2.57, 4.36, 7.76], [-1.61, 2.4, 8.31], [-11.97, -2.11, 8.88], [-12.98, -3.94, 9.41], [-12.99, -0.6, 9.8], [-15.02, -0.63, 9.81], [-2.59, 2.68, 10.21], [-1.58, 0.85, 10.77], [-4.18, 1.68, 11.3], [-2.6, 5.2, 11.85], [-12.98, -2.2, 12.26], [-2.04, 3.15, 12.26], [-2.6, 1.11, 12.66], [-11.96, -0.72, 13.19], [-4.2, 0.11, 13.74], [-2.6, 3.64, 14.31], [-12.99, -3.76, 14.69], [-2.05, 1.6, 14.68], [-12.99, -0.49, 15.08], [-11.95, -2.29, 15.63], [-14.62, -1.43, 16.25], [-2.58, 2.02, 16.74], [-5.21, 0.09, 17.32], [-12.43, -0.02, 17.02], [-12.95, -2.01, 17.51], [-4.14, 1.72, 17.98], [-6.82, -0.64, 6.51], [-7.75, -2.28, 7.1], [-12.99, 0.84, 7.39], [-12.38, -4.34, 7.29], [-10.36, -0.99, 7.76], [-9.4, -2.96, 8.31], [-6.78, -2.11, 8.88], [-10.39, 1.42, 9.41], [-7.8, -0.6, 9.8], [-9.83, -0.63, 9.81], [-10.38, -2.67, 10.21], [-11.97, 0.85, 10.77], [-11.97, -3.67, 11.3], [-10.39, -0.15, 11.85], [-7.79, -2.2, 12.26], [-9.83, -2.2, 12.26], [-10.39, -4.25, 12.65], [-6.77, -0.72, 13.21], [-14.57, 0.11, 13.74], [-10.38, -1.72, 14.3], [-10.37, 1.59, 14.68], [-9.81, -3.78, 14.66], [-7.77, -0.48, 15.13], [-6.77, -2.3, 15.65], [-9.39, -1.47, 16.19], [-10.32, -3.39, 16.68], [-0.08, 0.12, 17.19], [-7.2, -0.01, 17.09], [-7.83, -2.07, 17.58], [-11.87, -3.76, 17.93], [-2.72, 0.46, 31.93], [-5.75, 3.61, 31.64], [-3.46, 3.94, 31.58], [-4.0, 1.83, 30.75], [-4.37, -0.46, 30.32], [-5.34, 3.16, 29.42], [-3.12, 3.56, 28.99], [-3.54, 1.34, 28.49], [-3.93, -0.91, 28.0], [-1.69, -0.51, 27.61], [-2.67, 3.11, 26.65], [-3.04, 0.82, 26.24], [-3.45, -1.41, 25.75], [-3.86, 4.38, 25.25], [-4.22, 2.09, 24.84], [-2.61, 0.37, 23.87], [-5.57, 3.42, 23.48], [-3.37, 3.85, 23.02], [-3.77, 1.61, 22.42], [-4.16, -0.65, 22.03], [-5.15, 2.98, 21.14], [-2.93, 3.4, 20.81], [-13.84, -1.33, 20.02], [-3.71, -1.08, 19.71], [-1.51, -0.54, 19.53], [-5.31, -2.22, 31.93], [-8.35, 0.94, 31.64], [-6.06, 1.26, 31.58], [-6.6, -0.85, 30.75], [-9.57, 2.22, 30.32], [-7.94, 0.48, 29.42], [-5.71, 0.88, 28.99], [-6.13, -1.34, 28.49], [-9.12, 1.77, 28.0], [-6.89, 2.16, 27.61], [-5.27, 0.43, 26.65], [-5.63, -1.86, 26.24], [-8.64, 1.26, 25.75], [-6.45, 1.71, 25.25], [-6.82, -0.59, 24.84], [-7.81, 3.04, 23.87], [-8.15, 0.74, 23.47], [-5.96, 1.18, 22.99], [-6.38, -1.05, 22.44], [-9.32, 2.03, 22.05], [-7.74, 0.3, 21.12], [-5.51, 0.69, 20.73], [-3.51, 1.32, 19.69], [-9.04, 1.53, 19.73], [-6.79, 2.03, 19.46], [-10.51, 0.46, 31.93], [-10.95, -1.74, 31.64], [-8.65, -1.41, 31.58], [-9.2, -3.53, 30.75], [-12.16, -0.46, 30.32], [-10.54, -2.19, 29.42], [-8.31, -1.8, 28.99], [-11.32, 1.34, 28.49], [-11.72, -0.91, 28.0], [-9.48, -0.51, 27.61], [-7.86, -2.25, 26.65], [-10.83, 0.82, 26.24], [-11.24, -1.41, 25.75], [-9.05, -0.97, 25.25], [-9.41, -3.26, 24.84], [-10.39, 0.39, 23.88], [-10.75, -1.9, 23.48], [-8.53, -1.5, 23.0], [-8.95, -3.71, 22.44], [-11.95, -0.62, 22.07], [-10.33, -2.29, 21.2], [-8.05, -2.03, 20.7], [-5.98, -1.43, 19.85], [-11.53, -0.97, 19.75], [-9.33, -0.77, 19.47], [-13.1, -2.22, 31.93], [-0.56, 0.94, 31.64], [-11.25, -4.09, 31.58], [-14.39, -0.85, 30.75], [-1.78, 2.22, 30.32], [-13.13, -4.87, 29.42], [-10.91, -4.47, 28.99], [-13.92, -1.34, 28.49], [-1.33, 1.77, 28.0], [-12.08, -3.19, 27.61], [-13.06, 0.43, 26.65], [-13.42, -1.86, 26.24], [-0.85, 1.26, 25.75], [-11.64, -3.65, 25.25], [-14.6, -0.59, 24.84], [-13.0, -2.3, 23.88], [-13.36, -4.59, 23.48], [-11.14, -4.15, 23.05], [-14.17, -1.02, 22.5], [-1.55, 2.07, 22.06], [-12.95, -4.99, 21.19], [-13.3, 0.77, 20.87], [-11.59, 1.48, 19.51], [-1.19, 1.68, 19.74], [-11.95, -3.29, 19.63]], "largest_force_eV_per_A": 0.059}, "run_times": ["structure search with the learned potential PET-MAD and D3 (190 atoms): 389 s on 16 vCPUs (AMD EPYC).", "r²SCAN+rVV10 relaxation of a slab in our DFT code, 3 runs (90 to 190 atoms): 186 to 903 s each on 16 vCPUs (Intel Xeon).", "r²SCAN+rVV10 single point of a slab in our DFT code, 3 runs (90 to 190 atoms): 75 to 530 s each on 16 vCPUs (Intel Xeon)."]}